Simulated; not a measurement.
{"formula": "SrCaBi3", "space_group": "Pnna", "property": "orbital make-up of the electronic states", "method": {"name": "r²SCAN+rVV10, with Löwdin's projections of the states", "program": "our DFT code", "known_error": "In our tests on 61 crystals, our DFT code and VASP agreed within 0.05 eV on a centre and 1 point on a share nine times in ten, but another choice of orbitals often changes a share by 10 to 60% of itself, and typically moves a centre by 0.1 eV, or by 0.3 for an early metal's d and 0.7 for a metal's p."}, "notes": ["Our DFT code projects the states on free atoms' orbitals, made orthogonal by Löwdin's method, and our own script averages over energy, so counts and shares are approximate.", "A shell's centre is the mean energy of the middle 80% of its filled states, over all its element's atoms, and its marks are the means around their 10% and 90% points. Its count includes its share of the bonds, so a formally empty shell has one too.", "Energies are from the Fermi level, and states are counted down to −17 eV. A shell may have gaps between its marks, so its centre is a mean and needn't be a level. Weight in a distant band can pull a mark far out, and the centre too.", "Densities of states are of both spins, and are converged to about 5%, except beside narrow peaks and in dips. Those at the Fermi level are averaged over about 0.1 eV, so beside a steep edge they take in its tail.", "The rest of the states lies in shells that aren't named, such as most elements' outer s, or in no orbital, as between the atoms. Most metals' empty p shells aren't projected on, so their neighbours' counts and shares take in part of that weight.", "The empty d shells of Sr and Ca are projected on for the shares, and not for the counts.", "The d shells of Sr and Ca are wide enough to take in part of the neighbours' states, so their weight at the Fermi level can be too high.", "These states are calculated without spin–orbit coupling, which would split Bi 6p."], "values": {"filled_shells": {"Bi 6s": {"electrons_per_atom": 1.9, "centre_eV": -10.72, "lower_mark_eV": -12.0, "upper_mark_eV": -7.4}, "Bi 6p": {"electrons_per_atom": 3.9, "centre_eV": -2.26, "lower_mark_eV": -4.5, "upper_mark_eV": -0.7}}, "states_at_the_fermi_level_per_eV_per_atom": 0.25, "mean_states_per_eV_per_atom_in_ranges_from_the_fermi_level": {"−1.5 to 0 eV": 0.56, "−0.3 to 0 eV": 0.23, "0 to 0.3 eV": 0.28, "0 to 1.5 eV": 0.32}, "shares_at_the_fermi_level_percent": {"Bi 6p": 71, "Sr 4d": 10, "Ca 3d": 8, "Bi 6s": 6, "the rest": 5}, "states_at_the_fermi_level_per_eV_per_atom_of_its_element": {"Sr 4d": 0.13, "Ca 3d": 0.1, "Bi 6s": 0.025, "Bi 6p": 0.3}}, "structure": {"cell": {"a": 15.088, "b": 6.753, "c": 6.519}, "sites": [["Sr", "4c", 0.25, 0, 0.0572], ["Ca", "4d", 0.5009, 0.25, 0.25], ["Bi", "4d", 0.0618, 0.25, 0.25], ["Bi", "8e", 0.149, 0.5624, 0.9238]], "relaxed_in": "r²SCAN+rVV10", "starting_structure": "a calculated one from the Alexandria database"}, "ground_state": {"method": "r²SCAN+rVV10", "program": "our DFT code", "energy_above_hull_meV_per_atom": 2, "magnetic_order": "none"}, "notes_on_the_results": {"notes": ["Within 1.5 eV of the Fermi level the density of states, per eV and atom and averaged over about 0.1 eV, is highest (0.79) at the lower end of that range. Within 1.5 eV of the Fermi level it is lowest (0.17) at +0.75 eV."]}, "run_times": {"this_property": ["Our DFT code, r²SCAN+rVV10 single point with density of states, 2 runs (20 atoms, 108 k-points, 500-point k-mesh for the density of states): 2.4 to 2.8 min each on 16 vCPUs (Intel Xeon).", "Of these, the runs added for the analysis of the shells (methods run: r²SCAN+rVV10) used 38 vCPU-minutes.", "Of these, the runs added for the analysis of the Fermi level (methods run: r²SCAN+rVV10) used 44 vCPU-minutes.", "A calculation may also rest on runs that weren't added for it."]}}